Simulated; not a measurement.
{"formula": "La2CuZnAs2O2", "space_group": "P-4m2", "property": "electric field gradients and quadrupole couplings", "method": {"name": "r²SCAN", "program": "dft", "known_error": "In our tests on 74 crystals, 83 quadrupole couplings of various elements lay typically 10% from the measured ones, and within 25% four times in five, though small ones can be far off."}, "notes": ["The gradients are for atoms at rest. Vzz is the tensor's principal value of largest size. A coupling is the size of eQVzz/h, for the isotope's tabulated quadrupole moment Q (Stone, IAEA, INDC(NDS)-0833, 2021). A site's number counts its element's sites in the structure's order.", "The remaining notes are on the crystal's structure and ground state.", "r²SCAN binds monovalent Cu in oxides too weakly against divalent Cu and the metal, by about 0.1 eV for each Cu atom in our test against measurement. So it makes Cu₂O unstable against CuO and Cu, though the real one is stable."], "structure": {"cell": {"a": 4.04, "c": 9.112}, "sites": [["La", "2g", 0, 0.5, 0.364], ["Cu", "1a", 0, 0, 0], ["Zn", "1b", 0.5, 0.5, 0], ["As", "2g", 0, 0.5, 0.8365], ["O", "1c", 0.5, 0.5, 0.5], ["O", "1d", 0, 0, 0.5]], "relaxed_in": "r²SCAN", "starting_structure": "a calculated one from the Open Quantum Materials Database"}, "values": {"sites": {"La": {"Vzz_1e21_V_per_m2": 7.13, "asymmetry": 0.13, "isotope": "139La", "quadrupole_coupling_size_MHz": 35.5, "highest_NQR_line_MHz": 7.6}, "Cu": {"Vzz_1e21_V_per_m2": 1.29, "asymmetry": 0.0, "Vzz_axis": "along c", "isotope": "63Cu", "quadrupole_coupling_size_MHz": 6.85, "highest_NQR_line_MHz": 3.43}, "Zn": {"Vzz_1e21_V_per_m2": 0.12, "asymmetry": 0.0, "isotope": "67Zn", "quadrupole_coupling_size_MHz": 0.36, "highest_NQR_line_MHz": 0.108}, "As": {"Vzz_1e21_V_per_m2": -8.88, "asymmetry": 0.27, "isotope": "75As", "quadrupole_coupling_size_MHz": 66.8, "highest_NQR_line_MHz": 33.8}, "O1": {"Vzz_1e21_V_per_m2": 0.78, "asymmetry": 0.0, "isotope": "17O", "quadrupole_coupling_size_MHz": 0.485, "highest_NQR_line_MHz": 0.145}, "O2": {"Vzz_1e21_V_per_m2": 0.81, "asymmetry": 0.0, "isotope": "17O", "quadrupole_coupling_size_MHz": 0.504, "highest_NQR_line_MHz": 0.151}}}, "ground_state": {"method": "r²SCAN", "program": "dft", "energy_above_hull_meV_per_atom": 11, "magnetic_order": "none"}, "notes_on_the_results": {"notes": ["By Löwdin's projections, Cu's d orbitals hold 9.72 electrons, and dxy + dx²−y² − (dxz + dyz)/2 − dz² is +0.05, with z along the axis of Vzz. These counts move charge from anions to cations, so they compare only between sites with like neighbours, and to about 0.03 electron. A positive imbalance makes Vzz more positive, but uneven p orbitals, which aren't counted, often outweigh it.", "At La, Zn, As, O1 and O2, a coarser mesh of k-points may change the gradient by up to a quarter, or by 0.04 × 10²¹ V/m² where it is small."]}, "run_times": {"this_property": ["r²SCAN single point with electric field gradients (8 atoms, 2,700 k-points): 35 s on 16 vCPUs (AMD EPYC).", "r²SCAN single point with electric field gradients (8 atoms, 1,210 k-points): 57 s on 4 vCPUs (AMD EPYC).", "r²SCAN single point (8 atoms, 576 k-points): 40 s on 4 vCPUs (AMD EPYC).", "Together these used 16 vCPU-minutes."]}}